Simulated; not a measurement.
{"formula": "IrIn4S", "space_group": "Imma", "property": "relaxed structure and formation energy", "method": {"name": "r²SCAN", "program": "dft", "known_error": "On alloys and other crystals with few anions or none in our tests, it missed measured formation enthalpies by 0.05 eV per atom and volumes by 1.5% on average. Its competing phases and elements may have used any of our builds. Put on one zero, their energies agreed within 0.13 meV per atom in nine of ten, but about one magnetic run in fifty ended in another state."}, "notes": ["A learned potential took the relaxation's first steps, and DFT finished it. No distortion of lower symmetry was looked for, except any that an order of spins or orbitals brings, so the crystal may be unstable against one.", "The values with spin–orbit coupling rest on a further run, with no atom moved. All the others leave it out.", "The hull is built from a list of measured and predicted phases of these elements, in the same method. Most of those were relaxed by a learned potential and then loosely by DFT, which in a few left the potential's cell as it was.", "In our tests the cohesive energies of 22 transition metals missed by 0.4 eV per atom on average, and a compound carries its elements' errors in proportion.", "The states at the Fermi level are averaged over about 0.1 eV.", "A label such as In1 counts that element's sites, in the structure's order.", "The formation energy is relative to fcc Ir, tetragonal In and orthorhombic S₈.", "Our list of phases has no other structure of this formula, so none was compared."], "values": {"formation_energy_eV_per_atom": -0.316, "energy_above_hull_meV_per_atom": 99, "cohesive_energy_eV_per_atom": 3.59, "band_gap_eV": 0.0, "states_at_fermi_level_per_eV_per_atom": 0.29, "unenhanced_sommerfeld_coefficient_mJ_per_K2_per_mol_of_atoms": 0.69, "density_g_per_cm3": 8.17, "volume_Å3_per_atom": 23.14, "magnetic_order": "none", "formation_energy_with_spin_orbit_eV_per_atom": -0.312, "band_gap_with_spin_orbit_eV": 0.0, "states_at_fermi_level_with_spin_orbit_per_eV_per_atom": 0.29, "dimensions_of_bonding": 3, "is_polar": false, "nearest_neighbours_Å": {"Ir–In": 2.69, "In–S": 2.7}, "neighbours": {"Ir": "8 In (4 at 2.69 and 4 at 2.88 Å) [cube]", "In1": "2 Ir at 2.69 Å, 2 S at 2.70 Å and 5 In (1 at 2.99, 2 at 3.29 and 2 at 3.36 Å)", "In2": "2 Ir at 2.88 Å, 6 In at 2.98 to 3.36 Å and 2 S at 3.16 Å", "S": "8 In (4 at 2.70 and 4 at 3.16 Å) [SIn₈ cube]"}, "lowest_mixture_of_other_formulas": [{"formula": "IrIn3", "space_group": "Pnma", "share_of_atoms": 0.667, "formation_energy_eV_per_atom": -0.269, "structure_is_from": "the Materials Project"}, {"formula": "InS", "space_group": "P6_3/mmc", "share_of_atoms": 0.333, "formation_energy_eV_per_atom": -0.707, "structure_is_by_analogy": true}], "energy_above_that_mixture_meV_per_atom": 99}, "structure": {"cell": {"a": 6.584, "b": 12.634, "c": 6.677}, "sites": [["Ir", "4a", 0, 0, 0], ["In", "8g", 0.25, 0.1046, 0.25], ["In", "8g", 0.25, 0.6322, 0.25], ["S", "4e", 0, 0.25, 0.4132]], "relaxed_in": "r²SCAN", "before_relaxation": {"source": "a calculated one from the Alexandria database", "space_group": "Imma", "cell": {"a": 6.641, "b": 12.775, "c": 6.737}, "sites": [["Ir", "4a", 0, 0, 0], ["In", "8g", 0.25, 0.1054, 0.25], ["In", "8g", 0.25, 0.6317, 0.25], ["S", "4e", 0, 0.25, 0.4177]]}}, "notes_on_the_results": {"notes": ["The InS in the mixture lies 5 meV per atom below a measured form, which is in space group Pnnm (COD 1540925).", "No moments survive from a start with parallel spins.", "Its electrons could fill whole bands, but these overlap the next by at least 1.11 eV."]}, "run_times": {"relaxation_and_ground_state": ["The learned potential PET-MAD, first guess at the structure, which DFT may not use (12 atoms): 11 s on 4 vCPUs (AMD EPYC).", "r²SCAN single point, 3 runs (12 atoms): from 8 s (128 k-points, light settings) to 13 s (128 k-points, spin-polarised, light settings) on 4 vCPUs, summing to 34 s.", "r²SCAN single point (12 atoms, 320 k-points): 10 s on 16 vCPUs (AMD EPYC).", "r²SCAN relaxation, 2 runs (12 atoms): 14 s (128 k-points, 7 steps) and 19 s (320 k-points, 5 steps) on 16 vCPUs (AMD EPYC).", "r²SCAN single point with band energies (12 atoms, 180 k-points, bands at 141 k-points): 15 s on 16 vCPUs (AMD EPYC).", "r²SCAN single point with density of states (12 atoms, 75 k-points, 600-point k-mesh for the density of states): 10 s on 16 vCPUs (AMD EPYC).", "r²SCAN+SOC single point with density of states (12 atoms, 75 k-points, 600-point k-mesh for the density of states): 28 s on 16 vCPUs (AMD EPYC).", "Together these used 29 vCPU-minutes."]}}